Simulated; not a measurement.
{"material": "amorphous Ga₀.₈Nb₀.₂O₁.₇ on 4H-SiC", "family": "amorphous insulators on GaN and silicon carbide", "design": {"channel": "4H-SiC", "host": "Ga", "guest": "Nb", "share": 0.2, "nitrogen": 0}, "what": "one cell of amorphous Ga₀.₈Nb₀.₂O₁.₇", "formula": "Ga35Nb9O75", "method": "Quenched from the melt with the learned potential PET-MAD, which also gave the vibrations, and relaxed with its cell in r²SCAN (our DFT code). The gap with vibrations is from one snapshot, so its difference from the gap at rest is noisy. A gap is at Γ. It passes over one filled level for every 20 anions, and up to as many empty ones that are spread over fewer than ten atoms. The optical permittivity is from r²SCAN in VASP.", "check_against_measurements": {"summary": "Barriers for holes were compared with 18 photoemission values from three groups, mostly of simple oxides on GaN. A change of insulator within one group's values was 0.63 eV off, against 1.03 eV for predicting no change, but among the metal oxides alone it was hardly better than predicting no change. Barriers for electrons failed the same check (1.6 eV off, no better than no change), and oxynitrides, the interface's own dipole and the other properties are unchecked.", "properties": {"barrier for holes": {"bar": "missed, with an error in a change of 0.63 eV, where 0.5 was allowed and predicting no change gives 1.03", "least_change_taken_as_resolved": "0.65 eV"}}, "failed": {"barrier for electrons": "an error in a change of 1.63 eV, against a bar of 0.50 and 1.60 for predicting no change"}}, "known_limit": "Against 12 measured cases on GaN and SiC, ten of this method's conduction edges were within about 0.8 eV, as often high as low. MgO's was about 3 eV too low, and that of an oxide of Al and Ti 1.5 eV too high. So a change in the barrier for electrons between insulators was no better than predicting none.", "caveats": ["By our own rule, a cell is partly crystallised if its cations' strongest Bragg peak is over half a perfect crystal's. Glassy ones have 0.15 to 0.4 of it, and some lie between.", "The hybrid's gaps of these glasses can miss those of real films by about 2 eV either way. Silica's is 9.9 eV against a measured 8.9 (Afanas'ev and Stesmans, 2000), and MgO's barriers on GaN are 2.3 eV for holes and 0.1 for electrons, against a measured 1.2 and 2.8 (Supardan and colleagues, 2019)."], "quench_ps": 13.8, "partly_crystallised": false, "density_g_cm3": 4.512, "optical_permittivity_zz": 3.398, "gap_ev": {"r2scan": 3.461, "hse06": 4.576, "dielectric_dependent_pbe0": 5.757, "dielectric_dependent_pbe0_with_vibrations": 5.603}, "cations": {"Ga": {"anions_around": 4.457, "median_bond_angstrom": 1.888}, "Nb": {"anions_around": 5.222, "median_bond_angstrom": 1.931}}, "largest_force_left_ev_angstrom": 0.073, "structure_from_learned_potential": {"lattice_angstrom": [[11.881, 0.0, 0.0], [0.0, 11.881, 0.0], [0.0, 0.0, 11.881]], "sites_fractional": [["O", 0.0236, 0.1016, 0.0729], ["O", 0.4603, 0.0666, 0.1181], ["O", 0.4195, 0.6559, 0.6164], ["O", 0.6073, 0.3034, 0.0968], ["Ga", 0.779, 0.5223, 0.513], ["O", 0.2155, 0.1541, 0.5035], ["Ga", 0.4998, 0.6769, 0.3617], ["O", 0.5928, 0.6704, 0.2309], ["Ga", 0.9894, 0.4741, 0.9912], ["O", 0.2694, 0.1453, 0.0319], ["O", 0.9048, 0.4377, 0.5667], ["O", 0.3533, 0.7108, 0.3456], ["Ga", 0.3872, 0.5383, 0.7106], ["O", 0.2427, 0.9064, 0.1598], ["Ga", 0.7319, 0.9929, 0.973], ["O", 0.2045, 0.9855, 0.7201], ["Ga", 0.5242, 0.1999, 0.1728], ["Ga", 0.705, 0.8693, 0.4593], ["Ga", 0.1326, 0.6289, 0.8092], ["Ga", 0.3331, 0.83, 0.2607], ["Nb", 0.9466, 0.1154, 0.706], ["O", 0.8707, 0.2501, 0.194], ["Nb", 0.5276, 0.7635, 0.6446], ["Ga", 0.3064, 0.0497, 0.1439], ["O", 0.3025, 0.2525, 0.7076], ["Ga", 0.441, 0.3851, 0.0389], ["Nb", 0.9322, 0.8408, 0.1556], ["O", 0.8166, 0.3981, 0.003], ["Ga", 0.6001, 0.408, 0.6904], ["O", 0.6462, 0.9379, 0.089], ["O", 0.2754, 0.9324, 0.9306], ["Ga", 0.6379, 0.5785, 0.8474], ["O", 0.5915, 0.109, 0.2805], ["O", 0.9855, 0.0292, 0.8442], ["O", 0.2842, 0.133, 0.2801], ["O", 0.9712, 0.4864, 0.1498], ["Ga", 0.008, 0.3317, 0.1914], ["Ga", 0.9351, 0.5329, 0.6924], ["O", 0.6379, 0.6347, 0.9887], ["O", 0.4283, 0.4201, 0.6128], ["O", 0.4063, 0.9571, 0.3205], ["O", 0.6258, 0.6963, 0.742], ["Ga", 0.2084, 0.8197, 0.0207], ["Ga", 0.1904, 0.2811, 0.0217], ["O", 0.5788, 0.7567, 0.4852], ["O", 0.8736, 0.9708, 0.2219], ["O", 0.0365, 0.2291, 0.6514], ["O", 0.5525, 0.9293, 0.6685], ["O", 0.8307, 0.6308, 0.622], ["O", 0.1486, 0.1964, 0.8743], ["O", 0.0023, 0.0001, 0.6163], ["Ga", 0.506, 0.9309, 0.832], ["Nb", 0.3138, 0.0622, 0.4266], ["O", 0.4138, 0.0688, 0.8268], ["O", 0.4434, 0.1018, 0.498], ["O", 0.6764, 0.0237, 0.5003], ["O", 0.166, 0.4022, 0.5415], ["O", 0.8393, 0.715, 0.1683], ["O", 0.2828, 0.569, 0.8165], ["O", 0.0355, 0.3232, 0.0166], ["Nb", 0.4364, 0.2205, 0.7786], ["Ga", 0.0052, 0.1715, 0.9383], ["O", 0.4427, 0.5417, 0.0316], ["O", 0.6538, 0.9919, 0.841], ["Nb", 0.1365, 0.9033, 0.593], ["O", 0.5151, 0.498, 0.7928], ["Ga", 0.8296, 0.3653, 0.8541], ["O", 0.2036, 0.7798, 0.6499], ["O", 0.9367, 0.7813, 0.7888], ["O", 0.6425, 0.4666, 0.5549], ["O", 0.0708, 0.593, 0.6789], ["O", 0.8538, 0.9021, 0.9987], ["O", 0.2258, 0.9292, 0.4643], ["O", 0.4107, 0.3072, 0.1735], ["O", 0.5044, 0.5244, 0.3818], ["O", 0.1123, 0.5654, 0.9567], ["Ga", 0.587, 0.1283, 0.4366], ["Ga", 0.7369, 0.6842, 0.2806], ["Ga", 0.9253, 0.5173, 0.2926], ["Ga", 0.758, 0.2842, 0.0842], ["O", 0.583, 0.2817, 0.4349], ["O", 0.7952, 0.1128, 0.6728], ["Ga", 0.9711, 0.8792, 0.8977], ["Ga", 0.2761, 0.5574, 0.9791], ["O", 0.8945, 0.2271, 0.8404], ["Ga", 0.2464, 0.0757, 0.8842], ["O", 0.937, 0.4772, 0.8378], ["Ga", 0.9701, 0.7417, 0.4072], ["O", 0.1619, 0.3081, 0.1862], ["O", 0.647, 0.8856, 0.3154], ["O", 0.0486, 0.836, 0.0368], ["Ga", 0.8906, 0.101, 0.1446], ["Nb", 0.5556, 0.9509, 0.2103], ["O", 0.7207, 0.4522, 0.7852], ["Ga", 0.2638, 0.8495, 0.786], ["O", 0.1596, 0.7698, 0.8681], ["O", 0.0257, 0.8026, 0.2766], ["Nb", 0.4806, 0.398, 0.4624], ["O", 0.3496, 0.3405, 0.3969], ["O", 0.9878, 0.3815, 0.3442], ["O", 0.7639, 0.8646, 0.6094], ["O", 0.8112, 0.7643, 0.3978], ["Ga", 0.1812, 0.2667, 0.6058], ["O", 0.0085, 0.5917, 0.4025], ["O", 0.0034, 0.8037, 0.5425], ["O", 0.4628, 0.8223, 0.1618], ["Ga", 0.6935, 0.9974, 0.664], ["O", 0.3094, 0.6994, 0.0441], ["Ga", 0.0381, 0.4445, 0.4798], ["Ga", 0.2872, 0.2921, 0.2683], ["O", 0.5692, 0.2548, 0.7024], ["O", 0.4114, 0.8224, 0.7594], ["O", 0.4549, 0.295, 0.9107], ["Nb", 0.5046, 0.6988, 0.0525], ["O", 0.7818, 0.5436, 0.3518], ["O", 0.7746, 0.1298, 0.0388], ["O", 0.5066, 0.8086, 0.9472], ["O", 0.283, 0.4036, 0.0073], ["Ga", 0.8841, 0.7769, 0.6479]]}, "structure_after_r2scan": {"lattice_angstrom": [[11.834, 0.413, -0.2], [0.413, 11.976, 0.051], [-0.2, 0.051, 11.64]], "sites_fractional": [["O", 0.0416, 0.088, 0.0714], ["O", 0.4368, 0.0714, 0.1219], ["O", 0.4348, 0.6541, 0.6113], ["O", 0.5831, 0.2924, 0.1045], ["Ga", 0.7656, 0.5299, 0.5098], ["O", 0.2023, 0.1678, 0.4825], ["Ga", 0.5032, 0.6707, 0.3614], ["O", 0.5895, 0.6755, 0.2215], ["Ga", 0.0265, 0.4895, 0.9816], ["O", 0.2334, 0.1786, 0.033], ["O", 0.8943, 0.4347, 0.5587], ["O", 0.3566, 0.7186, 0.3447], ["Ga", 0.4003, 0.5447, 0.7133], ["O", 0.2377, 0.9224, 0.161], ["Ga", 0.7409, 0.9811, 0.9731], ["O", 0.2352, 0.9635, 0.7016], ["Ga", 0.4914, 0.203, 0.1845], ["Ga", 0.7056, 0.8756, 0.4706], ["Ga", 0.124, 0.653, 0.78], ["Ga", 0.3364, 0.8391, 0.2585], ["Nb", 0.9579, 0.1133, 0.7344], ["O", 0.8705, 0.2503, 0.1675], ["Nb", 0.5445, 0.7522, 0.6462], ["Ga", 0.2787, 0.068, 0.1359], ["O", 0.2873, 0.2546, 0.6977], ["Ga", 0.4452, 0.3904, 0.0377], ["Nb", 0.9404, 0.8369, 0.1611], ["O", 0.7526, 0.3863, 0.9828], ["Ga", 0.6129, 0.3986, 0.6892], ["O", 0.6466, 0.9477, 0.0892], ["O", 0.2958, 0.9357, 0.9308], ["Ga", 0.6567, 0.5553, 0.8567], ["O", 0.572, 0.1077, 0.2895], ["O", 0.9799, 0.9838, 0.8277], ["O", 0.2766, 0.1338, 0.2853], ["O", 0.9559, 0.4993, 0.1236], ["Ga", 0.9874, 0.3487, 0.1837], ["Ga", 0.9342, 0.5146, 0.6934], ["O", 0.6491, 0.6241, 0.9946], ["O", 0.4237, 0.4215, 0.6163], ["O", 0.4105, 0.954, 0.3348], ["O", 0.6411, 0.6791, 0.75], ["Ga", 0.2197, 0.8358, 0.0228], ["Ga", 0.2294, 0.32, 0.1021], ["O", 0.5944, 0.7451, 0.4827], ["O", 0.8799, 0.9743, 0.2073], ["O", 0.0152, 0.2358, 0.6506], ["O", 0.5592, 0.9152, 0.6674], ["O", 0.8325, 0.6267, 0.6209], ["O", 0.131, 0.1424, 0.8259], ["O", 0.0294, 0.0176, 0.6082], ["Ga", 0.51, 0.9238, 0.8306], ["Nb", 0.315, 0.0528, 0.4253], ["O", 0.4176, 0.0731, 0.8128], ["O", 0.4349, 0.1042, 0.5093], ["O", 0.6747, 0.0253, 0.5131], ["O", 0.1401, 0.3735, 0.4912], ["O", 0.8492, 0.7089, 0.1908], ["O", 0.2926, 0.5994, 0.8091], ["O", 0.066, 0.3376, 0.0275], ["Nb", 0.4307, 0.2281, 0.7674], ["Ga", 0.0736, 0.1904, 0.9632], ["O", 0.4536, 0.5452, 0.0224], ["O", 0.6538, 0.9882, 0.8411], ["Nb", 0.1327, 0.8998, 0.587], ["O", 0.5306, 0.4883, 0.7966], ["Ga", 0.8433, 0.3551, 0.8658], ["O", 0.1892, 0.7612, 0.664], ["O", 0.9639, 0.7379, 0.7922], ["O", 0.6342, 0.4704, 0.5523], ["O", 0.0754, 0.5546, 0.674], ["O", 0.8597, 0.8761, 0.9935], ["O", 0.2206, 0.93, 0.4599], ["O", 0.3819, 0.3144, 0.1643], ["O", 0.4985, 0.5201, 0.3672], ["O", 0.1205, 0.5926, 0.9409], ["Ga", 0.5755, 0.1306, 0.4478], ["Ga", 0.7247, 0.723, 0.2903], ["Ga", 0.8983, 0.5544, 0.2625], ["Ga", 0.7328, 0.2696, 0.0734], ["O", 0.5846, 0.2803, 0.447], ["O", 0.8066, 0.1014, 0.6956], ["Ga", 0.9904, 0.8479, 0.8998], ["Ga", 0.2833, 0.5788, 0.9712], ["O", 0.9264, 0.221, 0.8682], ["Ga", 0.2578, 0.0528, 0.8332], ["O", 0.9415, 0.4676, 0.8482], ["Ga", 0.9742, 0.743, 0.4118], ["O", 0.1426, 0.326, 0.2354], ["O", 0.6466, 0.8768, 0.3152], ["O", 0.0602, 0.8227, 0.0543], ["Ga", 0.9032, 0.1022, 0.1245], ["Nb", 0.5489, 0.9572, 0.2034], ["O", 0.7442, 0.4433, 0.7654], ["Ga", 0.2769, 0.8241, 0.784], ["O", 0.1582, 0.7909, 0.8743], ["O", 0.0372, 0.8072, 0.2883], ["Nb", 0.4789, 0.4021, 0.4628], ["O", 0.3552, 0.3392, 0.3979], ["O", 0.9344, 0.4055, 0.3222], ["O", 0.77, 0.8615, 0.6258], ["O", 0.821, 0.786, 0.4057], ["Ga", 0.1552, 0.2592, 0.6066], ["O", 0.0019, 0.5949, 0.3847], ["O", 0.0029, 0.8034, 0.5518], ["O", 0.4613, 0.8378, 0.1579], ["Ga", 0.6984, 0.9951, 0.6806], ["O", 0.3235, 0.7114, 0.0451], ["Ga", 0.0072, 0.4504, 0.4557], ["Ga", 0.2152, 0.2885, 0.3732], ["O", 0.5701, 0.2523, 0.7032], ["O", 0.4253, 0.8109, 0.7605], ["O", 0.4391, 0.3012, 0.9012], ["Nb", 0.5159, 0.6948, 0.0548], ["O", 0.7654, 0.5761, 0.3555], ["O", 0.7727, 0.1205, 0.0277], ["O", 0.5242, 0.8102, 0.9524], ["O", 0.2804, 0.4307, 0.0118], ["Ga", 0.8889, 0.7617, 0.6543]]}, "run_times": ["r²SCAN and HSE06 on the channel's crystal in our DFT code (8 atoms): 8 s on 16 vCPUs (Intel Xeon).", "melt, quench and vibrations of the glass with PET-MAD, 6 runs (119 atoms): 2,538 to 2,994 s each on 4 vCPUs (AMD EPYC).", "r²SCAN relaxation of the glass in our DFT code, 6 runs (119 atoms): 226 to 784 s each on 16 vCPUs (AMD EPYC).", "levels of the glass in our DFT code, once with HSE06 and twice with dielectric-dependent PBE0, 6 runs (119 atoms): 378 to 863 s each on 16 vCPUs (AMD EPYC, Intel Xeon).", "melt and quench of the insulator on the channel with PET-MAD, 10 runs (288 atoms): 868 to 2,903 s each on 16 vCPUs (AMD EPYC, Intel Xeon).", "r²SCAN relaxation of the stack in our DFT code, 10 runs (384 atoms): 240 to 805 s each on 16 vCPUs (AMD EPYC, Intel Xeon)."]}